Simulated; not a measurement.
{"formula": "CuInZrSe3", "space_group": "Cmcm", "property": "electric field gradients and quadrupole couplings", "method": {"name": "r²SCAN", "program": "our DFT code", "known_error": "In our tests on 74 crystals, 83 quadrupole couplings of various elements lay typically 10% from the measured ones, and within 25% four times in five, though small ones can be far off."}, "notes": ["The gradients are for atoms at rest. Vzz is the tensor's principal value of largest size. A coupling is the size of eQVzz/h, for the isotope's tabulated quadrupole moment Q (Stone, IAEA, INDC(NDS)-0833, 2021). A site's number counts its element's sites in the structure's order.", "Spin–orbit coupling is left out, which can move the gradients at and beside In. In our tests it moved some heavy elements' by next to nothing, and Bi's in Bi₂Se₃ by over half.", "The remaining notes are on the crystal's structure and ground state.", "r²SCAN puts Cu's and Ag's filled d levels too high, so such a compound's gap is typically 0.6 to 1.1 eV too narrow, and can close."], "caution": "Some of these results are doubtful; see the notes after them.", "values": {"sites": {"Cu": {"Vzz_1e21_V_per_m2": 0.82, "asymmetry": 0.27, "Vzz_axis": "along c", "isotope": "63Cu", "quadrupole_coupling_size_MHz": 4.36, "highest_NQR_line_MHz": 2.21}, "In": {"Vzz_1e21_V_per_m2": 1.28, "asymmetry": 0.94, "isotope": "115In", "quadrupole_coupling_size_MHz": 23.8, "highest_NQR_line_MHz": 3.67}, "Zr": {"Vzz_1e21_V_per_m2": 2.37, "asymmetry": 0.99, "isotope": "91Zr", "quadrupole_coupling_size_MHz": 10.1, "highest_NQR_line_MHz": 2.68}, "Se1": {"Vzz_1e21_V_per_m2": -5.22, "asymmetry": 0.08}, "Se2": {"Vzz_1e21_V_per_m2": 5.99, "asymmetry": 0.33}}}, "structure": {"cell": {"a": 3.845, "b": 14.425, "c": 10.137}, "sites": [["Cu", "4c", 0, 0.4647, 0.25], ["In", "4c", 0, 0.749, 0.25], ["Zr", "4a", 0, 0, 0], ["Se", "4c", 0, 0.0691, 0.25], ["Se", "8f", 0, 0.3716, 0.0532]], "relaxed_in": "r²SCAN", "starting_structure": "a calculated one from the Alexandria database"}, "ground_state": {"method": "r²SCAN", "program": "our DFT code", "energy_above_hull_meV_per_atom": 51, "magnetic_order": "none"}, "repeats": [{"of": "a calculation of field gradients", "report": ["Electric field gradients at Cu, by VASP in r²SCAN, for the crystal at rest. Vzz is the tensor's principal value of largest size, in 10²¹ V/m², and η its asymmetry. C_Q is the size of eQVzz/h, for ⁶³Cu, which has spin 3/2 and Q = −220 mb. Every atom is held where it was in our DFT code's calculation of the field gradients.", "Cu: Vzz = +0.69 along c and η = 0.28, so ⁶³Cu has C_Q = 3.65 MHz and its NQR line at 1.85 MHz.", "Vzz at other sites: In +1.26, Zr +2.36 (with η = 0.99, so of unsure sign), Se1 −5.14, Se2 +5.98.", "Spin–orbit coupling is left out, which can move the gradients at and beside In.", "In our tests in r²SCAN, gradients of under 10²¹ V/m² differed between the two codes by 0.09 × 10²¹ or more at one site in ten.", "The number of sites follows from the structure, which the repeat holds, so it isn't checked."]}], "notes_on_the_results": {"notes": ["By Löwdin's projections, Cu's d orbitals hold 9.75 electrons, and dxy + dx²−y² − (dxz + dyz)/2 − dz² is +0.04, with z along the axis of Vzz. These counts move charge from anions to cations, so they compare only between sites with like neighbours, and to about 0.03 electron. A positive imbalance makes Vzz more positive, but uneven p orbitals, which aren't counted, often outweigh it.", "Where the asymmetry is near 1, Vzz's sign and axis say little."]}, "run_times": {"this_property": ["Our DFT code, r²SCAN single point with electric field gradients (12 atoms, 144 k-points): 22 s on 4 vCPUs (AMD EPYC).", "Our DFT code, r²SCAN single point (12 atoms, 144 k-points): 33 s on 4 vCPUs (AMD EPYC).", "Together these used 3.7 vCPU-minutes."]}}